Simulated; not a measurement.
{"material": "amorphous SiO₂/largely crystalline HfO₂ with an oxide layer of 75% V and 25% Zr", "family": "dipole layers between amorphous silica and largely crystalline hafnia", "design": {"dopant": "Zr", "codopant": "V", "share": 75}, "added_cations_1e14_per_cm2": {"V": 5.44, "Zr": 1.81}, "method": "Learned potentials made this structure. NEP89 quenched the two films, and PET-MAD relaxed them, and then, with every mass set to 25 u, melted the middle of the stack at 5000 K, held it at 3200 K for 4.5 ps, cooled it to 1400 K in 9 ps and then to 100 K, and relaxed it. r²SCAN at 500 eV (PAW, Γ point, dipole correction) then relaxed it for up to 12 steps, towards 0.12 eV/Å. Atoms tagged 0 stayed where the potentials put them, and those tagged 2 moved as one body. The undoped stacks' and crystalline oxides' values were calculated beforehand in the DFT code, with the same PAW files. A threshold shift is the vacuum step of a blank, which is the same stack with a layer of HfO₂, less this stack's.", "check_against_measurements": "This method missed its check: for six elements, differences between mean shifts were 0.32 V off, where 0.25 was allowed and predicting no change gives 0.44. That supports a large change's direction, and not its size. The other quantities are unchecked. No measured shift was compared for V. No measured shift was compared for Zr.", "limits": "There is no silicon channel, gate metal or fixed charge, and the layer was put at the interface by hand. The potentials have no explicit long-range electrostatics. PET-MAD's energies favour large dipoles more than r²SCAN's do, so it probably exaggerates differences between layers. The slab's free faces can set its gap. The melt's height is fixed by an assumed volume for each oxide, which the added thickness mostly repeats.", "note": "This is one small glass. Its step scatters from glass to glass by 0.6 to 1.2 V, depending on the layer, so only the mean of many is a prediction. A state's shares are as the DFT code divides it among the atoms, and another division would give other shares.", "zero_of_the_shifts": "The blank only adds HfO₂ to HfO₂, which should shift nothing, yet its vacuum step lies 0.26 ± 0.05 V from that of the stack with no layer, for an unknown cause. So the zero of these shifts is unsure by about that much, and those from the blank were mostly more negative than the measured ones. This layer's mean shift is negative from the blank and positive from the stack with no layer, so the calculation doesn't show which way it moves a threshold.", "threshold_shift_of_all_cells_V": {"mean": -0.141, "standard_error": 0.065, "cells": 125, "mean_from_the_stack_with_no_layer": 0.126}, "r2SCAN": {"vacuum_step_hafnia_less_silica_eV": -2.002, "slab_gap_eV": 1.963, "highest_filled_state_shares": {"Si": 0.02, "O": 0.96, "Hf": 0.01, "Zr": 0.0, "V": 0.0}, "lowest_empty_state_shares": {"Si": 0.0, "O": 0.23, "Hf": 0.03, "Zr": 0.0, "V": 0.74}, "threshold_shift_V": 0.161, "largest_force_left_eV_per_angstrom": 0.1, "dopants": {"V": {"effective_coordination_number": 3.88, "oxygen_bond_angstrom": 1.728, "share_of_its_oxygens_on_Si": 0.08, "share_of_its_oxygens_on_Hf": 0.68}, "Zr": {"effective_coordination_number": 4.54, "oxygen_bond_angstrom": 2.037, "share_of_its_oxygens_on_Si": 0.45, "share_of_its_oxygens_on_Hf": 0.45}}, "Si_O_Si_bridges": 42, "oxygens_on_one_Si": 12, "O_O_bonds": 0}, "structure_from_the_learned_potentials": {"cell_angstrom": [10.5, 10.5, 30.0], "elements": "Si O O O O Si Si O O O Si O Si O O Si Si O Si Si O O O O O O O Si O O Si O O O O O O O Si O Si Si O O Si O Si O O O O Si O O O O Si O O O Si O O Si O O Si O O Si Si Si O O O O Hf O O Hf Hf O O O O O Hf O O O O O Hf O O O Hf O O O O O O Hf O O Hf Hf Hf O O O O O Hf O O Hf Hf Hf O O Hf O O Hf O O O O Hf Hf O O Hf O Hf O Hf Hf O Hf Hf O Zr O O V O O O O V V O O V O O O O Zr O O V V O O O O O", "tags": "111110100100100011010101010011010011110010011010100100100001111001011011112111211211121112121122212211112122121221111112222221212122112222122222111111111111111111111111111", "positions_angstrom": [[8.385, 6.951, 14.796], [7.168, 8.955, 12.185], [2.957, 8.689, 10.79], [6.98, 1.441, 13.152], [6.254, 1.198, 16.291], [1.683, 9.349, 6.0], [9.206, 6.804, 9.728], [3.358, 4.165, 8.595], [4.925, 0.256, 5.757], [8.922, 8.15, 10.57], [9.61, 0.079, 6.184], [5.833, 0.377, 8.224], [3.094, 2.108, 11.585], [0.012, 7.313, 8.876], [5.95, 8.423, 5.428], [5.747, 9.278, 8.494], [8.005, 1.634, 10.011], [2.336, 0.692, 11.904], [7.364, 8.308, 6.272], [5.828, 1.465, 12.011], [2.105, 6.207, 7.843], [8.555, 3.975, 12.952], [8.967, 1.576, 6.006], [0.088, 2.448, 14.283], [4.511, 8.769, 7.549], [5.661, 8.776, 9.988], [7.072, 8.589, 7.855], [4.584, 9.181, 5.954], [8.085, 0.006, 10.167], [1.945, 9.858, 14.409], [1.116, 0.447, 8.305], [2.24, 3.425, 12.026], [8.209, 4.13, 6.696], [3.106, 8.949, 5.277], [8.658, 6.584, 13.225], [2.708, 6.205, 12.252], [6.526, 2.019, 10.629], [5.14, 10.491, 11.835], [8.014, 2.541, 6.928], [8.266, 6.064, 8.596], [8.479, 9.478, 11.366], [0.682, 6.831, 7.471], [0.907, 7.991, 6.393], [0.864, 8.903, 12.056], [5.684, 8.998, 11.59], [1.533, 2.036, 8.29], [6.05, 1.775, 17.746], [8.243, 2.182, 8.5], [1.504, 5.138, 10.232], [2.145, 10.183, 7.312], [6.48, 2.259, 6.52], [1.839, 9.81, 11.152], [10.131, 0.107, 7.741], [10.202, 5.732, 6.815], [1.785, 5.08, 19.363], [7.892, 6.78, 6.103], [8.597, 5.654, 7.047], [3.987, 2.076, 7.33], [8.492, 9.428, 5.864], [9.216, 5.624, 10.843], [1.716, 4.958, 11.845], [3.793, 6.4, 9.929], [9.145, 2.16, 11.033], [5.31, 1.259, 6.961], [0.48, 10.253, 5.306], [3.447, 2.02, 9.999], [3.064, 2.584, 8.528], [1.159, 10.331, 9.786], [4.817, 7.748, 12.18], [2.675, 5.5, 9.163], [3.533, 7.247, 11.299], [9.272, 5.308, 12.426], [2.022, 2.68, 18.594], [7.367, 9.154, 17.234], [1.982, 9.26, 22.91], [7.396, 0.092, 21.074], [3.673, 9.15, 15.109], [8.827, 0.924, 15.224], [8.981, 9.26, 22.908], [0.226, 9.137, 13.873], [2.695, 1.049, 17.378], [3.732, 8.934, 24.722], [6.607, 3.289, 17.986], [10.048, 3.128, 17.026], [0.311, 2.653, 20.551], [1.978, 1.288, 22.708], [8.944, 6.498, 20.46], [0.258, 0.154, 21.106], [8.653, 3.058, 19.551], [5.481, 4.008, 22.908], [9.325, 10.261, 12.559], [8.982, 4.012, 22.912], [5.236, 7.113, 19.857], [1.141, 6.314, 17.054], [3.731, 1.241, 24.662], [0.23, 6.493, 24.673], [3.733, 10.373, 23.192], [7.198, 7.306, 19.732], [7.232, 6.492, 24.668], [1.982, 4.012, 22.907], [7.544, 5.039, 20.991], [3.6, 0.129, 21.084], [5.477, 4.926, 19.531], [3.553, 4.058, 19.279], [0.234, 3.682, 24.721], [4.908, 7.023, 17.993], [5.481, 7.788, 24.298], [0.23, 10.375, 23.193], [7.196, 10.079, 15.519], [7.23, 3.682, 24.723], [0.249, 5.633, 21.166], [0.23, 8.936, 24.721], [8.979, 1.288, 22.711], [3.598, 5.947, 20.797], [1.999, 1.451, 20.602], [0.885, 7.386, 14.577], [3.805, 4.58, 17.195], [5.407, 0.709, 20.506], [9.14, 1.37, 20.624], [8.981, 7.788, 24.299], [8.982, 6.539, 22.714], [3.733, 6.492, 24.67], [5.481, 2.536, 24.298], [5.479, 1.287, 22.712], [0.231, 1.242, 24.664], [0.04, 3.849, 18.862], [7.23, 8.933, 24.722], [0.292, 8.875, 17.691], [5.479, 6.535, 22.715], [5.528, 9.182, 19.869], [8.981, 2.537, 24.297], [1.98, 7.789, 24.302], [5.538, 9.541, 14.641], [9.455, 5.495, 18.892], [0.232, 5.127, 23.199], [5.482, 9.258, 22.906], [3.732, 5.126, 23.197], [7.232, 1.241, 24.669], [7.561, 9.32, 19.157], [7.232, 5.124, 23.196], [1.98, 6.539, 22.717], [1.982, 2.537, 24.294], [7.233, 10.375, 23.195], [3.731, 3.683, 24.722], [5.154, 6.158, 16.188], [9.334, 0.173, 18.956], [3.591, 9.904, 16.873], [10.183, 1.885, 15.815], [1.573, 7.828, 20.056], [8.775, 8.564, 14.85], [0.88, 0.876, 16.424], [3.511, 2.824, 20.783], [6.951, 3.843, 19.744], [0.241, 9.489, 19.133], [6.731, 0.769, 18.832], [9.419, 8.42, 19.955], [3.312, 3.922, 15.65], [1.73, 0.099, 19.023], [4.507, 1.766, 18.44], [4.603, 4.543, 14.805], [1.785, 4.595, 15.149], [8.911, 2.017, 12.998], [0.378, 5.15, 12.714], [3.816, 7.221, 15.361], [1.826, 6.359, 20.696], [0.687, 6.006, 15.571], [6.332, 2.639, 20.648], [9.411, 5.947, 15.616], [4.504, 2.328, 12.369], [3.265, 2.228, 15.793], [6.9, 6.664, 15.371]]}, "structure_after_r2SCAN": {"cell_angstrom": [10.5, 10.5, 30.0], "elements": "Si O O O O Si Si O O O Si O Si O O Si Si O Si Si O O O O O O O Si O O Si O O O O O O O Si O Si Si O O Si O Si O O O O Si O O O O Si O O O Si O O Si O O Si O O Si Si Si O O O O Hf O O Hf Hf O O O O O Hf O O O O O Hf O O O Hf O O O O O O Hf O O Hf Hf Hf O O O O O Hf O O Hf Hf Hf O O Hf O O Hf O O O O Hf Hf O O Hf O Hf O Hf Hf O Hf Hf O Zr O O V O O O O V V O O V O O O O Zr O O V V O O O O O", "tags": "111110100100100011010101010011010011110010011010100100100001111001011011112111211211121112121122212211112122121221111112222221212122112222122222111111111111111111111111111", "positions_angstrom": [[8.397, 7.085, 14.778], [7.18, 8.979, 12.181], [2.967, 8.702, 10.818], [6.984, 1.409, 13.176], [6.249, 1.395, 16.162], [1.683, 9.349, 6.0], [9.196, 6.826, 9.717], [3.358, 4.165, 8.595], [4.925, 0.256, 5.757], [8.917, 8.182, 10.547], [9.61, 0.079, 6.184], [5.833, 0.377, 8.224], [3.108, 2.126, 11.584], [0.012, 7.313, 8.876], [5.95, 8.423, 5.428], [5.747, 9.278, 8.494], [7.994, 1.659, 10.006], [2.343, 0.712, 11.901], [7.364, 8.308, 6.272], [5.831, 1.46, 12.024], [2.105, 6.207, 7.843], [8.515, 4.032, 12.942], [8.967, 1.576, 6.006], [0.131, 2.548, 14.155], [4.511, 8.769, 7.549], [5.67, 8.768, 9.987], [7.072, 8.589, 7.855], [4.584, 9.181, 5.954], [8.071, 0.035, 10.151], [1.891, 9.998, 14.39], [1.116, 0.447, 8.305], [2.262, 3.448, 12.031], [8.209, 4.13, 6.696], [3.106, 8.949, 5.277], [8.69, 6.64, 13.234], [2.701, 6.216, 12.253], [6.532, 2.043, 10.659], [5.146, 10.493, 11.812], [8.014, 2.541, 6.928], [8.266, 6.064, 8.596], [8.476, 9.509, 11.34], [0.682, 6.831, 7.471], [0.907, 7.991, 6.393], [0.852, 8.942, 12.037], [5.694, 8.998, 11.583], [1.533, 2.036, 8.29], [6.066, 1.972, 17.621], [8.243, 2.182, 8.5], [1.497, 5.142, 10.227], [2.145, 10.183, 7.312], [6.48, 2.259, 6.52], [1.852, 9.833, 11.145], [10.131, 0.107, 7.741], [10.202, 5.732, 6.815], [1.791, 5.278, 19.254], [7.892, 6.78, 6.103], [8.597, 5.654, 7.047], [3.987, 2.076, 7.33], [8.492, 9.428, 5.864], [9.207, 5.667, 10.849], [1.714, 4.97, 11.837], [3.786, 6.406, 9.933], [9.141, 2.208, 11.009], [5.31, 1.259, 6.961], [0.48, 10.253, 5.306], [3.463, 2.033, 10.003], [3.064, 2.584, 8.528], [1.166, 10.338, 9.783], [4.832, 7.746, 12.174], [2.675, 5.5, 9.163], [3.539, 7.25, 11.302], [9.27, 5.356, 12.427], [2.041, 2.868, 18.482], [7.354, 9.391, 17.082], [1.997, 9.48, 22.779], [7.42, 0.287, 20.939], [3.647, 9.311, 15.037], [8.853, 1.112, 15.167], [8.996, 9.48, 22.778], [0.206, 9.242, 13.828], [2.723, 1.221, 17.277], [3.748, 9.154, 24.592], [6.593, 3.5, 17.86], [10.092, 3.355, 16.879], [0.314, 2.86, 20.431], [1.993, 1.507, 22.578], [8.942, 6.713, 20.326], [0.262, 0.362, 20.98], [8.662, 3.251, 19.406], [5.496, 4.228, 22.778], [9.317, 10.328, 12.516], [8.997, 4.232, 22.781], [5.252, 7.335, 19.713], [1.232, 6.54, 16.974], [3.746, 1.461, 24.532], [0.245, 6.713, 24.542], [3.748, 10.592, 23.061], [7.214, 7.517, 19.572], [7.247, 6.712, 24.537], [1.998, 4.231, 22.776], [7.562, 5.247, 20.861], [3.617, 0.356, 20.953], [5.477, 5.123, 19.441], [3.561, 4.265, 19.152], [0.249, 3.902, 24.591], [4.897, 7.19, 17.869], [5.496, 8.007, 24.168], [0.246, 10.594, 23.062], [7.175, 10.285, 15.345], [7.245, 3.902, 24.593], [0.27, 5.897, 21.041], [0.246, 9.155, 24.591], [8.994, 1.508, 22.581], [3.606, 6.214, 20.67], [2.009, 1.666, 20.48], [0.881, 7.477, 14.484], [3.83, 4.721, 17.067], [5.432, 0.894, 20.364], [9.141, 1.565, 20.488], [8.996, 8.008, 24.168], [8.998, 6.759, 22.584], [3.748, 6.711, 24.54], [5.496, 2.756, 24.167], [5.494, 1.507, 22.581], [0.246, 1.461, 24.534], [0.049, 4.034, 18.739], [7.245, 9.153, 24.592], [0.323, 9.072, 17.548], [5.494, 6.755, 22.584], [5.54, 9.395, 19.722], [8.996, 2.756, 24.167], [1.996, 8.009, 24.172], [5.504, 9.685, 14.55], [9.491, 5.693, 18.792], [0.247, 5.346, 23.069], [5.497, 9.478, 22.776], [3.747, 5.345, 23.066], [7.247, 1.46, 24.538], [7.583, 9.53, 18.99], [7.247, 5.344, 23.066], [1.995, 6.759, 22.587], [1.997, 2.756, 24.164], [7.248, 10.594, 23.064], [3.746, 3.902, 24.592], [5.132, 6.308, 16.066], [9.367, 0.379, 18.815], [3.596, 10.061, 16.799], [10.224, 2.068, 15.716], [1.571, 8.048, 19.904], [8.763, 8.701, 14.789], [0.902, 1.064, 16.35], [3.502, 3.067, 20.667], [6.958, 4.05, 19.606], [0.265, 9.674, 18.996], [6.776, 0.983, 18.701], [9.434, 8.622, 19.794], [3.323, 4.053, 15.526], [1.749, 0.293, 18.918], [4.532, 1.939, 18.339], [4.573, 4.727, 14.66], [1.771, 4.705, 15.121], [8.908, 2.087, 12.957], [0.371, 5.152, 12.706], [3.792, 7.388, 15.268], [1.84, 6.583, 20.555], [0.698, 6.152, 15.534], [6.342, 2.844, 20.507], [9.424, 6.144, 15.665], [4.509, 2.321, 12.392], [3.304, 2.36, 15.667], [6.9, 6.806, 15.316]]}, "run_times": ["melt and quench of 2 cells with the learned potential PET-MAD, 64 runs (171 atoms): 2,370 to 6,006 s each on 4 vCPUs (AMD EPYC, Intel Xeon).", "r²SCAN relaxation, 128 runs (171 atoms): 114 to 1,258 s each on 16 vCPUs (AMD EPYC, Intel Xeon).", "HSE06 single point, 3 runs (171 atoms): 1,173 to 1,382 s each on 16 vCPUs (Intel Xeon)."]}